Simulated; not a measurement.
{"formula": "BaSi6N8", "space_group": "Imm2", "property": "surface energy and band edges", "of": {"face": "(1 1 0)", "terminations": ["half a plane of Ba, with N at 0.72 Å beneath it as cut", "half a plane of Ba, with N at 0.72 Å beneath it as cut"]}, "method": {"name": "r²SCAN on a slab, with HSE06 for the band edges that are marked so", "program": "dft", "known_error": "In our tests on ten faces, ionisation energies were on average 0.4 eV off in HSE06 and 0.8 in r²SCAN, and up to 1.1 and 1.7 too low (MgO), and seven faces' affinities 0.3 and 0.4 eV off on average, and up to 0.9 and 1.2; the surface energy is untested."}, "notes": ["The band edges are the crystal's own, and leave out the face's states in the gap, which either side may hold.", "The cut leaves half of one plane on each side, and a face that ends in a whole plane can have very different values.", "The cut breaks 16.8 Ba–N (2.79 to 3.24 Å) and 6.7 Si–N (1.75 Å) bonds per nm², for the two new faces together.", "The slab's two sides end in the same planes, but their atoms may lie differently, so its energy and stress are their means, and any pair of numbers has one for each.", "The slab is bare and stoichiometric. A learned potential (PET-OMat) chose its cut and starting positions, from which r²SCAN relaxed it, with its middle held. A reconstruction may have been missed.", "The remaining notes are on the crystal's structure and ground state.", "The gap in r²SCAN is typically 20 to 30% too narrow, by our tests."], "caution": "Some of these results are doubtful; see the notes after them.", "values": {"mean_surface_energy_J_per_m2": 1.87, "ionisation_energy_eV": [4.12, 4.15], "electron_affinity_eV": [0.34, 0.37], "ionisation_energy_hse06_eV": [4.64, 4.68], "electron_affinity_hse06_eV": [0.13, 0.16], "filled_surface_states_above_valence_top_eV": 0.11, "empty_surface_states_below_conduction_bottom_eV": 0.58, "mean_tensile_surface_stress_averaged_over_directions_N_per_m": -0.8, "outer_atoms_move_out_from_slab_middle_A": [{"Ba": -0.3}, {"Ba": -0.3}]}, "structure": {"cell": {"a": 7.938, "b": 9.356, "c": 4.841}, "sites": [["Ba", "2a", 0, 0, 0], ["Si", "4d", 0, 0.3715, 0.4835], ["Si", "8e", 0.2011, 0.3392, 0.9884], ["N", "4c", 0.2154, 0, 0.5445], ["N", "4d", 0, 0.3176, 0.1386], ["N", "8e", 0.1794, 0.2982, 0.6371]], "relaxed_in": "r²SCAN", "starting_structure": "a calculated one from the Materials Project", "slab": {"atoms": 90, "thickness_A": 18.2, "surface_cell": {"a": 6.59, "b": 9.51, "gamma": 71.3}}}, "ground_state": {"method": "r²SCAN", "program": "dft", "energy_above_hull_meV_per_atom": 0, "magnetic_order": "none"}, "notes_on_the_results": {"notes": ["The lowest of the face's empty states lies only 0.92 eV under the lower of the two vacuum levels. If it's on that side, it may reach well outside the face.", "Another cut of this face gives 1.95 J/m²."]}, "run_times": {"this_property": ["The learned potential PET-OMat, first guess at the structure, which DFT may not use (15 atoms): 12 s on 4 vCPUs (AMD EPYC).", "The learned potential PET-OMat, screening and relaxations of candidate slabs, 4 runs (at most 128 atoms): from 3.3 min (1 face) to 9.4 min (12 faces) on 16 vCPUs, summing to 22 min.", "r²SCAN single point, 12 runs: from 9 s (60 atoms, 4 k-points, cell with vacuum) to 6.8 min (150 atoms, 45 k-points, cell with vacuum) on 16 vCPUs, summing to 23 min.", "r²SCAN single point, 13 runs: from 10 s (15 atoms, 96 k-points) to 3.9 min (30 atoms, 576 k-points) on 4 vCPUs, summing to 12 min.", "r²SCAN single point, 2 runs (cell with vacuum): 4 s (75 atoms, 16 k-points) and 5 s (150 atoms, 9 k-points) on one H100 GPU.", "r²SCAN relaxation in a fixed cell, 2 runs (60 atoms, cell with vacuum): 71 s (6 k-points, 7 steps) and 7.0 min (8 k-points, 6 steps) on 4 vCPUs (AMD EPYC).", "r²SCAN relaxation in a fixed cell (90 atoms, 6 k-points, cell with vacuum, 6 steps): 5 s on one H100 GPU.", "r²SCAN relaxation in a fixed cell, 3 runs (cell with vacuum): from 24 s (45 atoms, 12 k-points, 6 steps) to 57 s (90 atoms, 8 k-points, 7 steps) on 16 vCPUs (Intel Xeon), summing to 2.0 min.", "r²SCAN single point with band energies, 3 runs (cell with vacuum): from 51 s (75 atoms, 15 k-points, bands at 22 k-points) to 2.4 min (90 atoms, 10 k-points, bands at 18 k-points) on 16 vCPUs (Intel Xeon), summing to 4.9 min.", "r²SCAN single point with band energies, 2 runs (15 atoms, bands at 1 k-point): 4 s (45 k-points) and 5 s (32 k-points) on 4 vCPUs (Intel Xeon).", "HSE06 single point with band energies (15 atoms, 32 k-points, bands at 2 k-points): 14 s on 16 vCPUs (AMD EPYC).", "HSE06 single point, 3 runs (cell with vacuum): from 46 s (60 atoms, 3 k-points) to 96 s (45 atoms, 6 k-points) on 16 vCPUs (Intel Xeon), summing to 3.2 min.", "Together these used 16 vCPU-hours and 15 s of an H100.", "These runs were for 7 cuts of its faces together."]}}